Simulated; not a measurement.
{"property": "binding energies and charge levels of a defect pair", "host": "α-quartz SiO₂", "formula": "SiO2", "space_group": "P3_221", "defect": "Al on a site of Si next to an interstitial K", "symbol": "Al_Si–K_i", "method": "The defects' values and the gaps are calculated by DFT, and not measured. The main ones are the hybrid HSE06's, with PBE0's and r²SCAN's beside them where those were obtained. The program is the DFT code, a plane-wave PAW code, at 420 eV, with one mean-value k-point in each supercell. In every functional the cell is held at r²SCAN's lattice, and the host's sites and the distances between them are r²SCAN's. At each charge r²SCAN relaxed many starts in the small cell (sites, bonds made or broken, spins and random moves), and the best of those in the main cell. HSE06 then relaxed the best few at the charges that might be stable, with further starts where a carrier might settle on one atom. PBE0, whose gap is wider, relaxed HSE06's lowest states again. Charged cells have Kumagai and Oba's correction (Phys. Rev. B 89, 195205), by our own code, with the static permittivity. Band edges are the perfect crystal's in the same functional, a hybrid's from a coarse mesh plus r²SCAN's change to a fine one, and they aren't shifted to the measured gap. As a check of the size, r²SCAN's lowest structures were relaxed again in the large cell. There is no spin–orbit coupling, dispersion term or vibrational energy. Each run's spin is collinear and fixed. Open shells with no net spin were tried only on dangling bonds in a covalent crystal, or where some moments had turned over by themselves. Holes on separate anions were mostly tried only with parallel spins, so their net spin is undecided.", "known_error": "Against 60 measured levels of pairs, most of them in Si and none a deep one in an oxide, this method's HSE06 missed by 0.09 eV on average and by at most 0.42, so close levels or spins may be in the wrong order, and 14 of the 60 came out metastable or at or beyond a band's edge. Against 18 measured binding energies HSE06 missed by 0.21 eV on average and by at most 0.74, nearly always binding too strongly. Other functionals' values weren't checked against measurements. Levels in wide-gap oxides and nitrides are probably less sure, since they move with the share of exact exchange. The large cell moved about 95% of r²SCAN's levels and bindings by 0.09 eV or less, though it tends to move a layered host's further. Searching 61 defects again, with three times the random moves, found a lower state in HSE06 for 5 of them, by 0.2 to 0.5 eV, and at 7 of 183 stable charges.", "definitions": "The two parts are nearest neighbours of their kinds of site, and an interstitial lies beside its partner or on an atom beside it. A binding energy is the separate parts' energy less the pair's, so it's positive where they attract. At a fixed charge the parts share it in the cheapest way that their counted states allow, which may leave a hole (h⁺) or an electron (e⁻) to the crystal. At a given Fermi level each has its own stable charge, and electrons come and go at that level. A neutral defect is the lowest of its neutral state and its charged ones with their carriers given to the crystal, at the band's edge or self-trapped. Each charge has the lowest sites, shape and spin that were found for it, so a level may join states on unlike sites. Levels are thermodynamic. Stable charges, structures and unlabelled values are HSE06's. A level at or just beyond an edge is of a localised state, and may lie inside the real gap, above all where HSE06's is too narrow. Another functional's values are for the same charges, from its own valence band, and may lie outside its own gap. They're left out where no such state was obtained in it, or its lowest isn't counted. A state isn't counted if a carrier has over 30% of its weight spread on the far half of the atoms, so shallow, hydrogen-like levels are missing, and such a donor or acceptor shows as charged across the gap. Nor is one in which the host breaks down at an extreme charge, by joining its anions with more holes than the parts bring or by further atoms leaving their sites, though most that have a milder charge's shape do count, as do most pairs with v_O at +2. Such states weren't searched in full. A state's energy is its cell's less the perfect cell's, with its electrons exchanged at the valence band's top and no reservoir for its atoms. Its nearest atoms are in Å from its middle. An atom's moment is the spin in its share of the cell, which can be a neighbour's dangling bond's. A small v is a vacancy.", "notes_with_values_in_HSE06_unless_they_name_another_method": ["Some of these results are doubtful; see the notes after them."], "band_gap_eV": {"HSE06": 7.78, "PBE0": 8.55, "r2SCAN": 6.6}, "binding_energies": {"at_fixed_charge": [{"reaction": "Al_Si(0) + K_i(+1) → Al_Si–K_i(+1)", "binding_eV": {"HSE06": 0.51, "PBE0": 0.51, "r2SCAN": 0.42, "r2SCAN_in_the_large_cell": 0.45}}, {"reaction": "Al_Si(-1) + K_i(+1) → Al_Si–K_i(0)", "binding_eV": {"HSE06": 1.27, "PBE0": 1.27, "r2SCAN": 1.25, "r2SCAN_in_the_large_cell": 1.28}}, {"reaction": "Al_Si(-1) + K_i(-1) → Al_Si–K_i(-2)", "binding_eV": {"HSE06": 0.01, "PBE0": 0.01, "r2SCAN": 0.0, "r2SCAN_in_the_large_cell": 0.03}}], "by_fermi_level_in_HSE06": [{"fermi_level": "the valence band's top", "reaction": "Al_Si(+1) + K_i(+1) + e⁻ → Al_Si–K_i(+1)", "binding_eV": {"HSE06": 0.33}}, {"fermi_level": "mid-gap", "reaction": "Al_Si(-1) + K_i(+1) → Al_Si–K_i(0)", "binding_eV": {"HSE06": 1.27}}, {"fermi_level": "the conduction band's bottom", "reaction": "Al_Si(-1) + K_i(-1) → Al_Si–K_i(-2)", "binding_eV": {"HSE06": 0.01}}], "between_neutral_defects_in_HSE06": {"binding_eV": {"HSE06": 7.42}, "with_their_carriers_in_the_crystal": []}}, "stable_charges_in_HSE06": [1, 0, -2], "charge_transition_levels": [{"transition": "(+1/0)", "above_valence_band_eV": {"HSE06": 0.56, "PBE0": 0.94, "r2SCAN": 0.02, "r2SCAN_in_the_large_cell": 0.03}, "below_conduction_band_in_HSE06_eV": 7.22}, {"transition": "(0/-2)", "above_valence_band_eV": {"HSE06": 7.21, "PBE0": 7.61, "r2SCAN": 6.34, "r2SCAN_in_the_large_cell": 6.26}, "below_conduction_band_in_HSE06_eV": 0.57}], "levels_of_metastable_charges_between": [{"transition": "(-1/-2)", "above_valence_band_eV": {"HSE06": 5.9, "r2SCAN": 5.13}, "below_conduction_band_in_HSE06_eV": 1.89}], "parts_alone": {"Al_Si": {"stable_charges_in_HSE06": [1, 0, -1], "charge_transition_levels": [{"transition": "(+1/0)", "above_valence_band_eV": {"HSE06": 0.18, "PBE0": 0.56, "r2SCAN": -0.19, "r2SCAN_in_the_large_cell": -0.17}, "below_conduction_band_in_HSE06_eV": 7.6}, {"transition": "(0/-1)", "above_valence_band_eV": {"HSE06": 1.32, "PBE0": 1.71, "r2SCAN": 0.85, "r2SCAN_in_the_large_cell": 0.85}, "below_conduction_band_in_HSE06_eV": 6.46}]}, "K_i": {"stable_charges_in_HSE06": [1, -1], "charge_transition_levels": [{"transition": "(+1/-1)", "above_valence_band_eV": {"HSE06": 6.58, "PBE0": 6.98, "r2SCAN": 5.71, "r2SCAN_in_the_large_cell": 5.63}, "below_conduction_band_in_HSE06_eV": 1.2}], "levels_of_metastable_charges_between": [{"transition": "(+1/0)", "above_valence_band_eV": {"HSE06": 7.47, "r2SCAN": 6.52}, "below_conduction_band_in_HSE06_eV": 0.31}, {"transition": "(0/-1)", "above_valence_band_eV": {"HSE06": 5.69, "r2SCAN": 4.91}, "below_conduction_band_in_HSE06_eV": 2.09}]}}, "states": [{"method": "HSE06", "charge": 2, "stable_for_fermi_levels_eV": null, "net_spin_μB": 2, "structure": "One K lies between the sites, with 9 O at 2.43 to 3.04 Å and 1 Si at 3.06 Å. One Al lies between the sites, with 5 O at 1.69 to 2.13 Å. A 4-fold site of Si is empty, 2.07 Å from the K and 1.78 Å from the Al. Those two atoms are 3.44 Å apart. Its largest moments, in μB, are 0.93 on O, 0.63 on O and 0.27 on O.", "energy_eV": {"HSE06": -1440.812}, "of_which_Kumagai_Oba_correction_eV": 1.583}, {"method": "HSE06", "charge": 1, "stable_for_fermi_levels_eV": [0.0, 0.56], "net_spin_μB": 1, "structure": "One K lies between the sites, with 8 O at 2.42 to 3.09 Å and 4 Si at 2.97 to 3.12 Å. One Al lies on a 4-fold site of Si, with 4 O at 1.68 to 1.80 Å. Those two atoms are 3.16 Å apart. Its largest moments, in μB, are 0.57 on O and 0.35 on O.", "energy_eV": {"HSE06": -1441.16}, "of_which_Kumagai_Oba_correction_eV": 0.488, "nearest_atoms": ["K 0.58 -0.72 1.28", "Al -0.58 0.72 -1.28", "O -1.40 1.44 -2.56", "O -1.23 -0.63 -0.46", "O 0.08 1.78 -0.04", "O 1.14 0.46 -1.70", "O 2.83 0.17 1.35", "O -1.35 -2.14 1.69"], "next_state_found": {"method": "HSE06", "higher_by_eV": {"HSE06": 0.04}, "net_spin_μB": 1, "structure": "One K lies between the sites, with 8 O at 2.42 to 3.12 Å, 1 Al at 2.89 Å and 2 Si at 2.99 to 3.09 Å. One Al lies 0.44 Å from a 4-fold site of Si, with 4 O at 1.68 to 1.78 Å. Those two atoms are 2.89 Å apart. Its largest moments, in μB, are 0.68 on O and 0.19 on O."}}, {"method": "HSE06", "charge": 0, "stable_for_fermi_levels_eV": [0.56, 7.21], "net_spin_μB": 0, "structure": "One K lies between the sites, with 8 O at 2.37 to 3.04 Å, 1 Al at 2.93 Å and 1 Si at 2.96 Å. One Al lies 0.50 Å from a 4-fold site of Si, with 4 O at 1.70 to 1.76 Å. Those two atoms are 2.93 Å apart.", "energy_eV": {"HSE06": -1440.601}, "of_which_Kumagai_Oba_correction_eV": 0, "nearest_atoms": ["K -0.94 -1.02 -0.46", "Al 0.94 1.02 0.46", "O 2.39 1.35 1.29", "O 0.20 2.31 -0.39", "O 1.29 -0.26 -0.69", "O -0.30 0.39 1.55"], "next_state_found": {"method": "HSE06", "higher_by_eV": {"HSE06": 0.06}, "net_spin_μB": 0, "structure": "One K lies between the sites, with 8 O at 2.42 to 3.12 Å, 3 Si at 2.93 to 3.07 Å and 1 Al at 2.96 Å. One Al lies on a 4-fold site of Si, with 4 O at 1.71 to 1.76 Å. Those two atoms are 2.96 Å apart."}}, {"method": "HSE06", "charge": -1, "stable_for_fermi_levels_eV": null, "net_spin_μB": 1, "structure": "One Si lies between the sites, with 3 O at 1.58 to 1.64 Å. One K lies between the sites, with 7 O at 2.35 to 3.05 Å and 1 Al at 2.96 Å. One Al lies on a 4-fold site of Si, with 4 O at 1.70 to 1.75 Å. A 4-fold site of Si is empty, 1.45 Å from the Si, 1.99 Å from the K and 4.60 Å from the Al. Its largest moments, in μB, are 0.62 on Si.", "energy_eV": {"HSE06": -1432.075}, "of_which_Kumagai_Oba_correction_eV": 0.187}, {"method": "HSE06", "charge": -2, "stable_for_fermi_levels_eV": [7.21, 7.78], "net_spin_μB": 0, "structure": "One Si lies between the sites, with 3 O at 1.63 to 1.69 Å and 1 Si at 2.55 Å. One K lies between the sites, with 8 O at 2.36 to 3.21 Å and 1 Al at 3.01 Å. One Al lies on a 4-fold site of Si, with 4 O at 1.71 to 1.74 Å. A 4-fold site of Si is empty, 1.87 Å from the Si, 1.79 Å from the K and 4.55 Å from the Al.", "energy_eV": {"HSE06": -1426.179}, "of_which_Kumagai_Oba_correction_eV": 0.95, "nearest_atoms": ["Si 2.35 -0.17 -1.10", "K -0.75 0.60 0.00", "Al -2.57 -1.30 1.47", "O 2.25 1.37 -1.60", "O 0.79 -0.72 -1.44", "O 2.17 0.01 0.56", "O -3.58 -1.98 2.67", "O -2.29 -2.22 0.03", "O -1.02 -0.95 2.15", "O -3.26 0.21 0.92", "O 0.23 2.75 -0.14", "O 1.33 -2.19 -3.48"], "next_state_found": {"method": "HSE06", "higher_by_eV": {"HSE06": 0.25}, "net_spin_μB": 0, "structure": "One Si lies between the sites, with 3 O at 1.63 to 1.69 Å and 1 Si at 2.54 Å. One K lies between the sites, with 6 O at 2.35 to 3.07 Å. One Al lies 0.30 Å from a 4-fold site of Si, with 4 O at 1.71 to 1.75 Å. A 4-fold site of Si is empty, 1.89 Å from the Si, 1.86 Å from the K and 5.19 Å from the Al."}}], "search": {"charges_tried": [-4, -3, -2, -1, 0, 1, 2], "r2SCAN_relaxations_in_the_small_cell": 434, "r2SCAN_relaxations_in_the_main_cell": 54, "HSE06_relaxations": 23}, "host_crystal": {"lattice": "relaxed in r²SCAN", "primitive_cell_Å": ["4.9208 0.0000 0.0000", "-2.4604 4.2615 0.0000", "0.0000 0.0000 5.4165"], "atoms_Å": ["Si 2.3079 0.0000 3.6110", "Si -1.1539 1.9987 1.8055", "Si 1.3064 2.2628 0.0000", "O -1.0889 3.1153 2.9720", "O 0.3069 1.7608 1.1665", "O 0.7820 3.6469 4.7775", "O 3.2424 0.6146 2.4444", "O 1.3715 1.1462 4.2499", "O 2.7673 2.5007 0.6389"], "static_permittivity_in_r2SCAN_xx_yy_zz": [4.4, 4.4, 4.6], "supercells": {"small": {"atoms": 72, "nearest_image_Å": 10.1}, "main": {"atoms": 144, "nearest_image_Å": 13, "matrix": [[-2, 1, 0], [-2, -3, 0], [2, 1, 2]], "k_point": [0.23, -0.23, -0.25]}, "large": {"atoms": 288, "nearest_image_Å": 16.9}}}, "notes_on_the_results": {"notes_with_values_in_HSE06_unless_they_name_another_method": ["Al_Si–K_i(-2) has more of the host's atoms off their sites than at 0, so its further carriers may be held by the rearranged host as much as by the defect.", "Al_Si–K_i(-2) has more electrons than such parts usually hold, near the conduction band, so some may be the host's own.", "K_i(-1) has more of the host's atoms off their sites than at +1, so its further carriers may be held by the rearranged host as much as by the defect."]}, "run_times": ["search of many r²SCAN relaxations, four at a time, in the small cell, 10 runs (72 to 73 atoms): 706 to 1,481 s each on 16 vCPUs (AMD EPYC).", "r²SCAN relaxation, in the main cell, 55 runs: 29 to 272 s each on 8 vCPUs (AMD EPYC, Intel Xeon).", "HSE06 band edges, in the primitive cell (9 atoms): 14 s on 32 vCPUs (AMD EPYC).", "r²SCAN band edges, in the primitive cell, 2 runs (9 atoms): 5 to 16 s each on 32 vCPUs (AMD EPYC).", "HSE06 relaxation, in the main cell, 24 runs: 5 to 20 s each on one H100.", "r²SCAN relaxation, in the large cell: 27 s on 32 vCPUs (AMD EPYC).", "r²SCAN relaxation, in the large cell, 3 runs: 7 to 10 s each on one H100.", "PBE0 relaxation, in the main cell, 4 runs: 5 to 10 s each on one H100.", "PBE0 band edges, in the primitive cell (9 atoms): 12 s on 32 vCPUs (AMD EPYC)."]}